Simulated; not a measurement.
{"formula": "Y3GaO6", "space_group": "Cmc2_1", "property": "a calculation that gave no result", "of": {"calculation": "a search for hops in a learned potential", "settings": {"ion": "Y", "by": "interstitial"}}, "method": {"name": "a search for hops in a learned potential, for the crystal as relaxed in r²SCAN", "program": "UPET 0.3.1, and the DFT code"}, "notes": ["The remaining notes are on the crystal's structure and ground state.", "The gap in r²SCAN is typically 20 to 30% too narrow, by our tests."], "structure": {"cell": {"a": 8.845, "b": 11.095, "c": 5.403}, "sites": [["Y", "4a", 0, 0.1023, 0], ["Y", "8b", 0.1933, 0.3946, 0.0466], ["Ga", "4a", 0, 0.3068, 0.5785], ["O", "4a", 0, 0.2849, 0.2419], ["O", "4a", 0, 0.4601, 0.7219], ["O", "8b", 0.1575, 0.2361, 0.7564], ["O", "8b", 0.1604, 0.0166, 0.2742]], "relaxed_in": "r²SCAN", "starting_structure": "a calculated one from the Materials Project"}, "ground_state": {"method": "r²SCAN", "program": "dft", "energy_above_hull_meV_per_atom": 1, "magnetic_order": "none"}, "notes_on_the_results": {"notes": ["No barrier is given for interstitial Y, since the search in the learned potential failed to reach the saddle of a hop that may decide the barrier, and a second search, in PET-OMat, gave no sound path either. So DFT had no sound path to calculate. The search ran in the learned potential PET-MAD, in a supercell of 80 atoms that repeats every 10.4 Å, with the crystal's lattice held. The interstitial and its saddles were then relaxed again in a cell of 320 atoms (15.5 Å), whose energies are given. The potential has no notion of charge. The interstitial can rest in several forms. The lowest turned up only along one of the paths, and is at (0.37, 0.13, 0.97), with 4 O at 2.14 to 2.48 Å, 3 more O at 2.55 to 2.62 Å, 1 Ga at 2.75 Å and 5 Y at 3.00 to 3.41 Å (1 atom of Ga has moved 1.6 Å). Form A, which is 0.25 eV lower, is at (0.17, 0.40, 0.47), with 7 O at 2.20 to 2.41 Å, 1 Ga at 2.58 Å and 4 Y at 2.80 to 3.20 Å. Form B, which is 0.23 eV higher, is at (0.50, 0.38, 0.02), with 7 O at 2.22 to 2.34 Å, 1 Ga at 2.57 Å and 5 Y at 2.78 to 3.03 Å. Form C, which is 0.26 eV higher, is at (0.24, 0.16, 0.04), with 6 O at 2.13 to 2.49 Å, 1 more O at 2.84 Å, 1 Ga at 2.70 Å and 5 Y at 2.87 to 3.11 Å. Those heights are against the first, which is the lowest in the cell of 80 atoms, but not in a larger one. Energies are counted from the interstitial's lowest form. The interstitial's lowest hops are one from form A to form C, in which 2 atoms move together, by 2.95 and 2.24 Å, with its saddle at 1.14 eV (2.85 in the smaller cell); one from form C to form C, in which 2 atoms move together, by 2.24 and 2.24 Å, at 1.14 eV (2.86 in the smaller cell); one from form A to form B, in which 2 atoms move together, by 2.72 and 2.32 Å, at 1.71 eV (3.50 in the smaller cell); one from form A to form A, of 2.95 Å along a, at 1.72 eV in the smaller cell; one from form A to form A, of 3.49 Å in the bc plane, at 1.83 eV (3.88 in the smaller cell). A saddle that is given only for the smaller cell couldn't be followed into the larger. Of 40 candidate hops, 19 were followed to a saddle, and 7 of those proved to be several hops in a row. The search dropped 1 of the 40 beforehand, for lying over about 5 eV halfway or for sliding to another resting place. As the potential relaxes them, without DFT, the hops that it followed to a saddle cross the crystal along a at 1.72 eV, which fails a check and may be far off. That figure doesn't count as a value. Halfway along, and roughly relaxed by the potential in the smaller cell, 2 hops whose saddles weren't reached lie at 2.03 eV (though its saddle is probably over 2.34) and 2.16 eV (though its saddle is probably over 2.34). The search broke down there, so that is no result. The search was then repeated with PET-OMat as the potential. As the potential relaxes them, without DFT, the hops that it followed to a saddle cross the crystal in the ab plane at 1.13 eV, which fails a check and may be far off. That figure doesn't count as a value. Halfway along, and roughly relaxed by the potential in the smaller cell, one hop whose saddle wasn't reached lies at 0.45 eV. The search broke down there, so that is no result. Its band had its highest image at 4.69 eV when given up, which is no result either. Every barrier, place, length and energy here, but the perfect crystal's, comes from structures that the learned potential relaxed and DFT didn't. Fixed settings of the search for hops, unless a run says otherwise: BFGS relaxes the defect's forms to 0.015 eV/Å or for 150 steps, whichever comes first. Each hop is first relaxed halfway along, in up to 5 of the roomiest ways past the atoms in between. Only hops that may bear on a barrier, and a few more, get a band, by one of those ways. Another way gets one only if its middle lies below that band's top, so a lower way can be missed. A band starts with 5 to 9 images between its ends, and has springs of 1 eV/Å² and the improved tangent. FIRE moves it to 0.3 eV/Å or for 25 steps, and then, with its top image climbing and looser limits for the others, to 0.04 eV/Å or for 80 steps. A band that passes a resting place is split there. A top image that hasn't settled is then moved on its own, by BFGS. A hop is given up if its ends relax to other places, if over 0.12 eV/Å is left on its top image, or if an atom jumps over 2.2 Å between images. In a larger cell BFGS relaxes each form and saddle to 0.01 eV/Å or for 110 steps, with a saddle kept from moving along its unstable mode, or along its band if none is found. It counts as lost there if its fastest atom's distance to one of its 4 nearest neighbours changes by over 0.3 Å. Any band still running 120 minutes into the search is stopped, and so is any relaxation at 180 minutes. Fixed settings of the denser bands in PET-MAD: up to 12 hops that still have no saddle, and may decide the easiest path or the barrier that was asked for, get such bands from two starts, and keep the lower. Those have 7 to 35 images between their ends, whatever number the run has set, and springs of 5 eV/Å². FIRE moves them whole for up to 250 steps, and only then do their top images climb, by BFGS. They are given up 220 minutes into the search, and in this potential the search's other two limits on time are 180 minutes longer than usual. Within one search, any second potential only recalculates the energies, with no atom moved, and its figures aren't given here."]}, "run_times": {"this_calculation": ["The learned potential PET-MAD, relaxations and nudged elastic bands for an interstitial's hops, then single points of the smaller cell in PET-OMat (81 atoms, at least 19 paths, minima and saddles relaxed again with 321 atoms): 3.3 h on 16 vCPUs (AMD EPYC).", "The learned potential PET-OMat, relaxations and nudged elastic bands for an interstitial's hops, then single points of the smaller cell in PET-MAD (81 atoms, at least 12 paths, minima and saddles relaxed again with 321 atoms): 4.4 h on 16 vCPUs (AMD EPYC).", "Together these used 125 vCPU-hours."]}}